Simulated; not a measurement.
{"property": "charge levels of a point defect", "host": "bixbyite Y₂O₃", "formula": "Y2O3", "space_group": "Ia-3", "defect": "Si on a site of Y", "symbol": "Si_Y", "method": "The defects' values and the gaps are calculated by DFT, and not measured. The main ones are the hybrid HSE06's, with PBE0's and r²SCAN's beside them where those were obtained. The program is the DFT code, a plane-wave PAW code, at 420 eV, with one mean-value k-point in each supercell. In every functional the cell is held at r²SCAN's lattice, and the host's sites and the distances between them are r²SCAN's. At each charge r²SCAN relaxed many starts in the small cell (sites, bonds made or broken, spins and random moves), and the best of those in the main cell. HSE06 then relaxed the best few at the charges that might be stable, with further starts where a carrier might settle on one atom. PBE0, whose gap is wider, relaxed HSE06's lowest states again. Charged cells have Kumagai and Oba's correction (Phys. Rev. B 89, 195205), by our own code, with the static permittivity. Band edges are the perfect crystal's in the same functional, a hybrid's from a coarse mesh plus r²SCAN's change to a fine one, and they aren't shifted to the measured gap. As a check of the size, r²SCAN's lowest structures were relaxed again in the large cell. There is no spin–orbit coupling, dispersion term or vibrational energy. Each run's spin is collinear and fixed. Open shells with no net spin were tried only on dangling bonds in a covalent crystal, or where some moments had turned over by themselves. Holes on separate anions were mostly tried only with parallel spins, so their net spin is undecided.", "known_error": "Against 60 measured levels of pairs, most of them in Si and none a deep one in an oxide, this method's HSE06 missed by 0.09 eV on average and by at most 0.42, so close levels or spins may be in the wrong order, and 14 of the 60 came out metastable or at or beyond a band's edge. Against 18 measured binding energies HSE06 missed by 0.21 eV on average and by at most 0.74, nearly always binding too strongly. Other functionals' values weren't checked against measurements. Levels in wide-gap oxides and nitrides are probably less sure, since they move with the share of exact exchange. The large cell moved about 95% of r²SCAN's levels and bindings by 0.09 eV or less, though it tends to move a layered host's further. Searching 61 defects again, with three times the random moves, found a lower state in HSE06 for 5 of them, by 0.2 to 0.5 eV, and at 7 of 183 stable charges.", "definitions": "Each charge has the lowest sites, shape and spin that were found for it, so a level may join states on unlike sites. Levels are thermodynamic. Stable charges, structures and unlabelled values are HSE06's. A level at or just beyond an edge is of a localised state, and may lie inside the real gap, above all where HSE06's is too narrow. Another functional's values are for the same charges, from its own valence band, and may lie outside its own gap. They're left out where no such state was obtained in it, or its lowest isn't counted. A state isn't counted if a carrier has over 30% of its weight spread on the far half of the atoms, so shallow, hydrogen-like levels are missing, and such a donor or acceptor shows as charged across the gap. Nor is one in which the host breaks down at an extreme charge, by joining its anions with more holes than the parts bring or by further atoms leaving their sites, though most that have a milder charge's shape do count, as do most pairs with v_O at +2. Such states weren't searched in full. A state's energy is its cell's less the perfect cell's, with its electrons exchanged at the valence band's top and no reservoir for its atoms. Its nearest atoms are in Å from its middle. An atom's moment is the spin in its share of the cell, which can be a neighbour's dangling bond's. A small v is a vacancy.", "notes_with_values_in_HSE06_unless_they_name_another_method": ["Some of these results are doubtful; see the notes after them."], "band_gap_eV": {"HSE06": 5.66, "PBE0": 6.38, "r2SCAN": 4.68}, "stable_charges_in_HSE06": [2, 1, -1, -2], "charge_transition_levels": [{"transition": "(+2/+1)", "above_valence_band_eV": {"HSE06": 0.69, "PBE0": 1.07, "r2SCAN": 0.03, "r2SCAN_in_the_large_cell": 0.02}, "below_conduction_band_in_HSE06_eV": 4.97}, {"transition": "(+1/-1)", "above_valence_band_eV": {"HSE06": 4.66, "PBE0": 5.05, "r2SCAN": 3.93, "r2SCAN_in_the_large_cell": 3.94}, "below_conduction_band_in_HSE06_eV": 1.0}, {"transition": "(-1/-2)", "above_valence_band_eV": {"HSE06": 5.47, "PBE0": 5.86, "r2SCAN": 4.7, "r2SCAN_in_the_large_cell": 4.7}, "below_conduction_band_in_HSE06_eV": 0.19}], "levels_of_metastable_charges_between": [{"transition": "(+1/0)", "above_valence_band_eV": {"HSE06": 4.95, "PBE0": 5.34, "r2SCAN": 4.15, "r2SCAN_in_the_large_cell": 4.16}, "below_conduction_band_in_HSE06_eV": 0.71}, {"transition": "(0/-1)", "above_valence_band_eV": {"HSE06": 4.36, "PBE0": 4.76, "r2SCAN": 3.7, "r2SCAN_in_the_large_cell": 3.73}, "below_conduction_band_in_HSE06_eV": 1.3}], "states": [{"method": "HSE06", "charge": 2, "stable_for_fermi_levels_eV": [0.0, 0.69], "net_spin_μB": 1, "structure": "One Si lies 0.34 Å from a 6-fold site of Y, with 4 O at 1.68 to 1.69 Å. Its largest moments, in μB, are 0.83 on O.", "energy_eV": {"HSE06": 3214.704}, "of_which_Kumagai_Oba_correction_eV": 0.272, "nearest_atoms": ["Si 0.00 0.00 0.00", "O 1.02 0.92 -0.96", "O -0.88 -1.03 -0.99", "O -0.90 0.92 1.08", "O 1.03 -0.92 0.98", "O -1.85 -1.81 1.47", "O -1.80 1.78 -1.56"], "next_state_found": {"method": "HSE06", "higher_by_eV": {"HSE06": 0.34}, "net_spin_μB": 1, "structure": "One Si lies 0.68 Å from a 6-fold site of Y, with 4 O at 1.66 to 1.70 Å. Its largest moments, in μB, are 0.86 on O."}}, {"method": "HSE06", "charge": 1, "stable_for_fermi_levels_eV": [0.69, 4.66], "net_spin_μB": 0, "structure": "One Si lies 0.35 Å from a 6-fold site of Y, with 4 O at 1.68 to 1.69 Å.", "energy_eV": {"HSE06": 3215.394}, "of_which_Kumagai_Oba_correction_eV": 0.028, "nearest_atoms": ["Si 0.00 0.00 0.00", "O -0.85 1.00 1.06", "O -0.84 -1.00 -1.06", "O 1.04 0.92 -0.97", "O 1.04 -0.92 0.96", "O -1.83 1.78 -1.55", "O -1.83 -1.78 1.55"], "next_state_found": {"method": "HSE06", "higher_by_eV": {"HSE06": 0.47}, "net_spin_μB": 0, "structure": "One Si lies 0.72 Å from a 6-fold site of Y, with 4 O at 1.66 to 1.71 Å."}}, {"method": "HSE06", "charge": 0, "stable_for_fermi_levels_eV": null, "net_spin_μB": 1, "structure": "One Si lies 0.38 Å from a 6-fold site of Y, with 4 O at 1.66 to 1.69 Å. Its largest moments, in μB, are 0.23 on Y and 0.22 on Y.", "energy_eV": {"HSE06": 3220.347}, "of_which_Kumagai_Oba_correction_eV": 0}, {"method": "HSE06", "charge": -1, "stable_for_fermi_levels_eV": [4.66, 5.47], "net_spin_μB": 0, "structure": "One Si lies between the sites, with 3 O at 1.70 to 1.71 Å and 3 Y at 2.90 to 3.01 Å. A 6-fold site of Y is empty, 1.35 Å from the Si.", "energy_eV": {"HSE06": 3224.709}, "of_which_Kumagai_Oba_correction_eV": 0.191, "nearest_atoms": ["Si 0.33 0.48 0.35", "O 0.73 0.93 -1.24", "O -1.31 0.89 0.56", "O 0.93 -1.06 0.76", "O -2.20 -1.51 -1.91", "O 1.14 -1.96 -2.13", "O -1.86 -1.99 1.38", "Y 2.33 2.50 -0.20", "Y -0.57 2.49 2.31", "Y 2.25 0.02 2.62"], "next_state_found": {"method": "HSE06", "higher_by_eV": {"HSE06": 0.14}, "net_spin_μB": 0, "structure": "One Si lies between the sites, with 3 O at 1.70 Å and 3 Y at 2.92 Å. A 6-fold site of Y is empty, 1.37 Å from the Si."}}, {"method": "HSE06", "charge": -2, "stable_for_fermi_levels_eV": [5.47, 5.66], "net_spin_μB": 1, "structure": "One Si lies between the sites, with 2 O at 1.71 to 1.72 Å. A 6-fold site of Y is empty, 1.11 Å from the Si. Its largest moments, in μB, are 0.54 on Si.", "energy_eV": {"HSE06": 3230.18}, "of_which_Kumagai_Oba_correction_eV": 0.607, "nearest_atoms": ["Si 0.47 0.24 0.19", "O 1.19 0.63 -1.32", "O 1.16 -1.22 0.79", "O -1.90 -1.93 1.25", "O -1.49 -1.79 -2.07", "O -1.89 1.47 -1.62", "O -1.70 1.43 1.90", "Y 2.52 -0.13 2.43", "Y 2.53 2.41 -0.47"], "next_state_found": {"method": "HSE06", "higher_by_eV": {"HSE06": 0.14}, "net_spin_μB": 1, "structure": "One Si lies between the sites, with 3 O at 1.68 to 1.71 Å and 2 Y at 2.90 to 2.93 Å. A 6-fold site of Y is empty, 1.34 Å from the Si. Its largest moments, in μB, are 0.21 on Y and 0.17 on Y."}}, {"method": "HSE06", "charge": -3, "stable_for_fermi_levels_eV": null, "net_spin_μB": 0, "structure": "One Si lies 0.97 Å from a 6-fold site of Y, with 2 O at 1.80 to 1.82 Å.", "energy_eV": {"HSE06": 3235.889}, "of_which_Kumagai_Oba_correction_eV": 1.243}, {"method": "HSE06", "charge": -4, "stable_for_fermi_levels_eV": null, "net_spin_μB": 1, "structure": "One Si lies between the sites, with 2 O at 1.79 to 1.82 Å. A 6-fold site of Y is empty, 1.02 Å from the Si. Its largest moments, in μB, are 0.11 on Y.", "energy_eV": {"HSE06": 3242.075}, "of_which_Kumagai_Oba_correction_eV": 1.992}, {"method": "HSE06", "charge": -5, "stable_for_fermi_levels_eV": null, "net_spin_μB": 0, "structure": "One Si lies between the sites, with 2 O at 1.77 to 1.82 Å. A 6-fold site of Y is empty, 1.04 Å from the Si.", "energy_eV": {"HSE06": 3248.576}, "of_which_Kumagai_Oba_correction_eV": 2.957}], "search": {"charges_tried": [-5, -4, -3, -2, -1, 0, 1, 2, 3], "r2SCAN_relaxations_in_the_small_cell": 680, "r2SCAN_relaxations_in_the_main_cell": 56, "HSE06_relaxations": 30}, "host_crystal": {"lattice": "relaxed in r²SCAN", "primitive_cell_Å": ["5.3046 5.3046 5.3046", "5.3046 -5.3046 -5.3046", "-5.3046 5.3046 -5.3046"], "atoms_Å": ["Y 0.0000 0.0000 0.0000", "Y 0.0000 5.3046 0.0000", "Y 0.0000 0.0000 -5.3046", "Y 5.3046 0.0000 0.0000", "Y -2.3069 5.3046 -2.6523", "Y 7.6115 0.0000 -2.6523", "Y 2.3069 0.0000 -2.6523", "Y 2.9977 5.3046 -2.6523", "Y 2.6523 2.9977 0.0000", "Y 2.6523 2.3069 -5.3046", "Y 7.9569 2.3069 0.0000", "Y -2.6523 2.9977 -5.3046", "Y 0.0000 2.6523 -7.6115", "Y 5.3046 2.6523 2.3069", "Y 5.3046 2.6523 -2.9977", "Y 0.0000 2.6523 -2.3069", "O 1.0434 1.4936 -3.9266", "O 4.2612 3.8110 -1.3780", "O -1.0434 3.8110 -3.9266", "O 6.3480 1.4936 -1.3780", "O 1.0434 9.1156 -1.3780", "O 4.2612 -3.8110 -3.9266", "O -1.0434 6.7981 -1.3780", "O 6.3480 -1.4936 -3.9266", "O 1.3780 6.3480 -3.8110", "O 3.9266 -1.0434 -1.4936", "O 1.3780 4.2612 -1.4936", "O 3.9266 1.0434 -3.8110", "O 3.9266 6.3480 3.8110", "O 1.3780 -1.0434 -9.1156", "O 3.9266 4.2612 1.4936", "O 1.3780 1.0434 -6.7981", "O 1.4936 6.6826 1.0434", "O 3.8110 -1.3780 -6.3480", "O 3.8110 6.6826 -1.0434", "O 1.4936 -1.3780 -4.2612", "O 3.8110 3.9266 -4.2612", "O 1.4936 1.3780 -1.0434", "O 1.4936 3.9266 -6.3480", "O 3.8110 1.3780 1.0434"], "static_permittivity_in_r2SCAN_xx_yy_zz": [12.8, 12.8, 12.8], "supercells": {"small": {"atoms": 80, "nearest_image_Å": 10.6}, "main": {"atoms": 160, "nearest_image_Å": 15, "matrix": [[-1, 1, 0], [0, -1, 1], [1, 2, 1]], "k_point": [-0.02, -0.23, -0.25]}, "large": {"atoms": 320, "nearest_image_Å": 18.4}}}, "notes_on_the_results": {"notes_with_values_in_HSE06_unless_they_name_another_method": ["Si_Y(-2) has more electrons than such parts usually hold, near the conduction band, so some may be the host's own.", "Si_Y(-5) has a state in which atoms of the host have left their sites, which isn't counted, whether the host or a guest holds the further electrons. It would lie under the more positive charges for a Fermi level above 5.64 eV.", "Si_Y(-3) has a state in which atoms of the host have left their sites, which isn't counted, whether the host or a guest holds the further electrons. It would lie under the more positive charges for a Fermi level above 5.55 eV.", "Si_Y(+3) has a state in which atoms of the host have joined or left their sites to take the further holes, which isn't counted. It would lie under the less positive charges for a Fermi level below 0.52 eV.", "In HSE06 the host traps a hole by itself, 0.13 eV from the band's edge, so a further one that a defect holds no more than 0.05 eV deeper isn't counted."]}, "run_times": ["search of many r²SCAN relaxations, four at a time, in the small cell, 9 runs (80 atoms): 1,243 to 3,026 s each on 16 vCPUs (AMD EPYC).", "r²SCAN relaxation, in the main cell, 57 runs: 56 to 692 s each on 8 vCPUs (AMD EPYC).", "HSE06 band edges, in the primitive cell (40 atoms): 18 s on 32 vCPUs (AMD EPYC).", "r²SCAN band edges, in the primitive cell, 2 runs (40 atoms): 7 to 10 s each on 32 vCPUs (AMD EPYC).", "HSE06 relaxation, in the main cell, 31 runs: 6 to 36 s each on one H100.", "r²SCAN relaxation, in the large cell, 8 runs: 5 to 17 s each on one H100.", "PBE0 relaxation, in the main cell, 8 runs: 7 to 11 s each on one H100.", "PBE0 band edges, in the primitive cell (40 atoms): 13 s on 32 vCPUs (AMD EPYC)."]}